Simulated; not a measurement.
{"formula": "Ba2PtCu6Ga", "space_group": "R-3m", "property": "Bader charges", "method": {"name": "r²SCAN, with Bader's analysis of the density", "program": "our DFT code", "known_error": "In our tests on over 100 crystals, our DFT code's and VASP's mean charges of an element differed by 0.01 e in the median, and by about 0.3 e at most, in perchlorates, where our DFT code's match a calculation with all the electrons."}, "notes": ["A Bader charge is not an oxidation state: in a salt it's usually smaller, and in an alloy it also counts how the atoms share the space.", "Our own script averages the atoms' charges, and gives any maximum of the density on a bond between two like atoms of a non-metal or metalloid to those atoms.", "Electrons between the atoms, as in an electride, count as an atom's unless the density has a maximum there.", "The values leave out spin–orbit coupling."], "values": {"mean_charges_e": {"Ba": 1.28, "Pt": -1.08, "Cu": -0.22, "Ga": -0.18}, "mean_basin_volumes_Å3": {"Ba": 26.9, "Pt": 27.1, "Cu": 16.6, "Ga": 17.8}}, "structure": {"cell": {"a": 6.296, "c": 17.314}, "sites": [["Ba", "6c", 0, 0, 0.2912], ["Pt", "3a", 0, 0, 0], ["Cu", "18h", 0.1294, 0.8706, 0.1222], ["Ga", "3b", 0, 0, 0.5]], "relaxed_in": "r²SCAN", "starting_structure": "a calculated one from the Alexandria database"}, "ground_state": {"method": "r²SCAN", "program": "our DFT code", "energy_above_hull_meV_per_atom": 93, "magnetic_order": "none"}, "run_times": {"this_property": ["Our DFT code, r²SCAN single point with Bader charges (10 atoms, 448 k-points): 40 s on 4 vCPUs (Intel Xeon)."]}}